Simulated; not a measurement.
{"formula": "N2BrCl", "space_group": "C2/c", "property": "Bader charges", "method": {"name": "r²SCAN+rVV10, with Bader's analysis of the density", "program": "our DFT code", "known_error": "In our tests on over 100 crystals, our DFT code's and VASP's mean charges of an element differed by 0.01 e in the median, and by about 0.3 e at most, in perchlorates, where our DFT code's match a calculation with all the electrons."}, "notes": ["A Bader charge is not an oxidation state: in a salt it's usually smaller, and in an alloy it also counts how the atoms share the space.", "Our own script averages the atoms' charges, and gives any maximum of the density on a bond between two like atoms of a non-metal or metalloid to those atoms.", "The remaining notes are on the crystal's structure and ground state.", "The gap of a halide in r²SCAN+rVV10 is typically 25 to 35% too narrow, by our tests."], "structure": {"cell": {"a": 3.885, "b": 15.93, "c": 6.636, "beta": 95.38}, "sites": [["N", "8f", 0.1068, 0.0465, 0.8099], ["Br", "4c", 0.25, 0.25, 0], ["Cl", "4e", 0, 0.6539, 0.25]], "relaxed_in": "r²SCAN+rVV10", "starting_structure": "a calculated one from the Alexandria database"}, "values": {"mean_charges_e": {"N": -0.01, "Br": 0.2, "Cl": -0.18}, "mean_basin_volumes_Å3": {"N": 18.9, "Br": 32.0, "Cl": 29.3}}, "ground_state": {"method": "r²SCAN+rVV10", "program": "our DFT code", "energy_above_hull_meV_per_atom": 18, "magnetic_order": "none"}, "notes_on_the_results": {"notes": ["The basins leave out 3% of the cell, where the density is under 0.001 electrons per bohr³."]}, "run_times": {"this_property": ["Our DFT code, r²SCAN+rVV10 single point with Bader charges (8 atoms, 200 k-points): 27 s on 4 vCPUs (Intel Xeon)."]}}